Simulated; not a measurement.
{"formula": "MgCd4Te5", "space_group": "I-4m2", "property": "point defect", "of": {"defect": "Mg on Cd's site", "site": ["Cd", "4e", 0, 0, 0.4009]}, "method": {"name": "r²SCAN+rVV10 supercell at one k-point, searched from several starting structures in PBEsol, corrected for its size, and set against HSE06's band edges", "program": "VASP 6.6.1, with our DFT code for the band edges and the permittivity, and pydefect 0.10.1 for the correction", "known_error": "This sort of defect wasn't checked systematically, but donors' levels deeper than 0.1 eV were 0.4 eV from measured ones on average, and anion vacancies' 0.6 eV; formation energies were 0.5 eV off for Schottky and Frenkel pairs, nearly all in halides, and a like calculation of neutral oxygen vacancies was 0.8 eV off."}, "notes": ["Charges from +2 to −2 were calculated, in a supercell of 50 atoms whose images lie 10.3 Å apart. There, at one mean-value k-point, away from Γ, VASP relaxed 17 defect structures with PBEsol, and then, with r²SCAN+rVV10, the best at each charge that the defect held. A relaxation stops, often at its first step in the second functional, once it is predicted to gain under 4 meV more in the first or 8 meV in the second, and that gain is counted. One that runs out of steps may have up to 50 meV left. The size correction (after Kumagai and Oba) uses a static permittivity of 9.6 to 9.7 by axis. Of two sites it is on the one that is lowest at a charge of 0, by 0.01 eV in PBEsol. Its other charges were started only there, and on another site its levels may differ.", "An electron that might trap itself beside it wasn't sought. Only the nearest neighbours are listed, so longer bonds may be left out.", "The remaining notes are on the crystal's structure and ground state.", "The gap in r²SCAN+rVV10 is typically 20 to 30% too narrow, by our tests.", "With spin–orbit coupling a gap in r²SCAN+rVV10 is usually too narrow, so it needn't be nearer the real one than the gap without."], "caution": "Some of these results are doubtful; see the notes after them.", "structure": {"cell": {"a": 4.602, "c": 32.477}, "sites": [["Mg", "2a", 0, 0, 0], ["Cd", "4e", 0, 0, 0.1997], ["Cd", "4e", 0, 0, 0.4009], ["Te", "2c", 0, 0.5, 0.25], ["Te", "4f", 0, 0.5, 0.0484], ["Te", "4f", 0, 0.5, 0.6494]], "relaxed_in": "r²SCAN+rVV10", "starting_structure": "a calculated one, made by putting other elements into a structure from the Materials Project or the Crystallography Open Database and relaxing it with the learned potential PET-OMat"}, "values": {"host_band_gap_eV": 1.86, "stable_charges": [0], "transition_levels": [], "formation_energy_with_fermi_level_at_valence_band_top_eV": {"0": 0.01}, "formation_energy_with_fermi_level_in_mid_gap_eV": 0.01, "growth_for_these_energies": {"favours_the_defect": "most", "chemical_potentials_from_elements_at_0_K_eV": {"Mg": -1.02, "Cd": 0.0}, "in_equilibrium_with": ["solid CdTe from the Materials Project", "solid MgTe from the Materials Project"]}}, "ground_state": {"method": "r²SCAN+rVV10", "program": "our DFT code", "energy_above_hull_meV_per_atom": 1, "magnetic_order": "none"}, "notes_on_the_results": {"notes": ["Aligned by the mean electrostatic potential, HSE06's valence-band top lies 0.23 eV below r²SCAN+rVV10's, and its conduction-band bottom 0.16 eV above r²SCAN+rVV10's, whose gap is 1.47 eV with the supercell's settings. These values leave out spin–orbit coupling, which narrows the ground state's gap by 0.25 eV. Unless it is said below, a deep level stays put while those edges move, so its depth changes by that edge's shift.", "The defect is neutral at every Fermi level, with no level in the gap.", "At a charge of 0, it has 4 Te at 2.80 Å, where Cd had 4 Te at 2.83 Å.", "These energies put the crystal 1 meV per atom above its competing phases of other formulas, which is within the functional's error, so it is taken as level with them, which narrows the chemical potentials' range or fixes them.", "With the Fermi level at the valence-band top, the formation energy is 1.36 eV at a charge of +2. By these runs that charge is never stable, and in a larger cell the defect may not keep it."]}, "run_times": {"this_property": ["Our DFT code, r²SCAN single point, 2 runs (10 atoms): 7 s (25 k-points) and 15 s (128 k-points) on 4 vCPUs (Intel Xeon Platinum 8488C).", "Our DFT code, r²SCAN single point with band energies, 3 runs (10 atoms): from 10 s (25 k-points, bands at 3 k-points) to 24 s (25 k-points, bands at 49 k-points) on 4 vCPUs, summing to 45 s.", "Our DFT code, HSE06 single point (10 atoms, 25 k-points): 37 s on 16 vCPUs (AMD EPYC).", "Our DFT code, r²SCAN DFPT Γ-point phonons, permittivity and Born charges with their ground state (10 atoms, 49 k-points, 200-point k-mesh for the density and further k-points of its own for the field's response): 3.2 min on 4 vCPUs (AMD EPYC 9R45).", "pydefect, finite-size charge corrections, 14 runs: 2 to 3 s each on 4 vCPUs (Intel Xeon), summing to 32 s.", "Its runs, timed or not, include those on the perfect crystal, and any on an element, but not those behind its hull of competing phases."]}}